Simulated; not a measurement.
{"formula": "Ba8Sb3PI4", "space_group": "R-3m", "property": "relaxed structure and formation energy", "method": {"name": "r²SCAN+rVV10", "program": "dft"}, "notes": ["A learned potential took the relaxation's first steps, and DFT finished it. No distortion of lower symmetry was looked for, except any that an order of spins or orbitals brings, so the crystal may be unstable against one.", "The values with spin–orbit coupling rest on a further run, with no atom moved. All the others leave it out.", "The hull is built from a list of measured and predicted phases of these elements, in the same method. Most of those were relaxed by a learned potential and then loosely by DFT, which in a few left the potential's cell as it was.", "A label such as Ba1 counts that element's sites, in the structure's order.", "Our list of phases has no other structure of this formula, so none was compared.", "Without spin–orbit coupling, a narrow gap in r²SCAN+rVV10 of a compound of Sb, Te, Hg or Tl can be too wide as well as too narrow.", "With spin–orbit coupling a gap in r²SCAN+rVV10 is usually too narrow, so it needn't be nearer the real one than the gap without."], "caution": "Some of these results are doubtful; see the notes after them.", "values": {"formation_energy_eV_per_atom": -1.67, "energy_above_hull_meV_per_atom": 10, "cohesive_energy_eV_per_atom": 3.89, "band_gap_eV": 1.13, "density_g_per_cm3": 4.73, "volume_Å3_per_atom": 43.93, "magnetic_order": "none", "formation_energy_with_spin_orbit_eV_per_atom": -1.665, "band_gap_with_spin_orbit_eV": 1.0, "dimensions_of_bonding": 3, "is_polar": false, "nearest_neighbours_Å": {"Ba–P": 3.26, "Ba–Sb": 3.39, "Ba–I": 3.68}, "neighbours": {"Ba1": "3 Sb at 3.39 Å and 3 I at 3.68 Å", "Ba2": "1 P at 3.26 Å, 2 Sb at 3.40 Å and 3 I (2 at 3.68 and 1 at 3.81 Å) [BaPI₃, all to one side, with angles of 83, 85, 92 and 174°]", "Sb": "6 Ba (2 at 3.39 and 4 at 3.40 Å) [octahedron, angles 81 to 99°]", "P": "6 Ba at 3.26 Å [PBa₆ octahedron, angles 86 to 94°]", "I1": "6 Ba at 3.81 Å [IBa₆ octahedron, angles 85 to 95°]", "I2": "6 Ba at 3.68 Å [IBa₆ octahedron, angles 81 to 99°]"}, "lowest_mixture_of_other_formulas": [{"formula": "Ba2SbI", "space_group": "R-3m", "share_of_atoms": 0.75, "formation_energy_eV_per_atom": -1.67, "structure_is_from": "OQMD"}, {"formula": "Ba2PI", "space_group": "R-3m", "share_of_atoms": 0.25, "formation_energy_eV_per_atom": -1.711, "structure_is_by_analogy": true}], "energy_above_that_mixture_meV_per_atom": 10}, "structure": {"cell": {"a": 9.94, "c": 24.642}, "sites": [["Ba", "6c", 0, 0, 0.2398], ["Ba", "18h", 0.1603, 0.8397, 0.5706], ["Sb", "9d", 0.5, 0, 0.5], ["P", "3b", 0, 0, 0.5], ["I", "3a", 0, 0, 0], ["I", "9e", 0.5, 0, 0]], "relaxed_in": "r²SCAN+rVV10", "before_relaxation": {"source": "a calculated one from the Alexandria database", "space_group": "R-3m", "cell": {"a": 10.021, "c": 25.293}, "sites": [["Ba", "6c", 0, 0, 0.2392], ["Ba", "18h", 0.1596, 0.8404, 0.5696], ["Sb", "9d", 0.5, 0, 0.5], ["P", "3b", 0, 0, 0.5], ["I", "3a", 0, 0, 0], ["I", "9e", 0.5, 0, 0]]}}, "notes_on_the_results": {"notes": ["Through its 3 I, Ba1 shares edges with 3 Ba, and corners with 9 Ba (Ba–I–Ba 85 to 180°). Through its 1 P and 3 I, Ba2 shares edges with 5 Ba, and corners with 10 Ba (Ba–P/I–Ba 85 to 180°). That count leaves out Sb.", "The formation energy is relative to bcc Ba, rhombohedral Sb, black P (measured enthalpies usually start from red P or else from white P, which lies higher) and solid I₂.", "No moments survive from a start with parallel spins.", "Whether the band gap is direct is left open, since the calculated cell is nearly 4 copies of a smaller one, whose bands it folds together."], "on_the_method": {"known_error": "On compounds with a large volume per atom in our tests, it missed measured formation enthalpies by 0.06 eV per atom and volumes by 1.7% on average. Its competing phases and elements may have used any of our builds. Put on one zero, their energies agreed within 0.13 meV per atom in nine of ten, but about one magnetic run in fifty ended in another state."}}, "run_times": {"relaxation_and_ground_state": ["The learned potential PET-MAD, first guess at the structure, which DFT may not use (16 atoms): 7 s on 4 vCPUs (AMD EPYC).", "r²SCAN+rVV10 single point, 2 runs (16 atoms): 13 s (2×2×2 k-mesh) and 47 s (16 k-points, spin-polarised) on 4 vCPUs (Intel Xeon).", "r²SCAN+rVV10 relaxation, 2 runs (16 atoms): 11 s (16 k-points, 6 steps) and 13 s (4×4×4 k-mesh, 2 steps) on 16 vCPUs (Intel Xeon).", "r²SCAN+rVV10 single point with band energies (16 atoms, 16 k-points, bands at 26 k-points): 13 s on 16 vCPUs (Intel Xeon).", "r²SCAN+rVV10 single point with band energies (16 atoms, 16 k-points, bands at 3 k-points): 11 s on 4 vCPUs (Intel Xeon).", "r²SCAN+rVV10+SOC single point with band energies, 2 runs (16 atoms, 2×2×2 k-mesh): 15 s (with a search for the band edges over many further k-points) and 16 s (bands at 7 k-points) on 16 vCPUs (Intel Xeon).", "Together these used 23 vCPU-minutes."]}}